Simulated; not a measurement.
{"title": "Selective deposition: binding and first reactions of MoO₂Cl₂ [dichlorodioxomolybdenum] on bare Pt(111)", "notation": "A star marks what is bound to the surface.", "series": [{"series": "Selective deposition: MoO₂Cl₂ [dichlorodioxomolybdenum] on each surface", "what_changes": "the surface"}, {"series": "Selective deposition: each precursor on bare Pt(111)", "what_changes": "the precursor"}], "method": {"slab": "The slab was cut from the bulk crystal, with 4 atomic layers. The lowest 2 are held at the bulk's places. For this record DFT relaxed all but the 32 held atoms of the slab's 64 (Pt₆₄), in a periodic cell of 11.10 by 11.10 Å at 120° (1.07 nm²) that is 25 Å high.", "dft": "Plane-wave PAW DFT, with a cutoff of 570 eV (around which the plane waves fade out), a 3×3 mesh of k-points centred on Γ, Gaussian smearing of 0.2 eV and a dipole correction. Each gas is one molecule in a box, at the same cutoff. Structures were converged on r²SCAN+rVV10's own forces, to 0.03 eV/Å unless a doubt says otherwise, by our optimiser, in which a learned potential only chooses the next point. Each energy is then a single point with a search for lower electronic states, magnetic ones included. The values in optB88-vdW, rev-vdW-DF2 and RPBE are such single points on r²SCAN+rVV10's structures, and not those methods' own minima or saddles. RPBE has no dispersion term, so can put a state that dispersion binds, as it does a large adsorbed molecule, far too high.", "search_for_poses": "Poses of the whole molecule were proposed by the learned potential PET-MAD-S 1.6.0 and another learned potential, from 208 starts and by brief heating. DFT relaxed 6 of the lowest. The bound state is the lowest that stayed whole, of those and of the reactions' own starts, and a lower one may exist.", "search_for_reactions": "The sorts of reaction were chosen by rule, from the molecule's groups and the face's sites. Each was searched with the potential PET-MAD (PET-MAD-S 1.6, learned from r²SCAN without spin), with D3(BJ) added, from many docked starts at a few sites of each kind and from the lowest poses, by climbing from half-made bonds and by driving them. DFT followed the likeliest paths of the likeliest sorts, going by their tops and by how firmly their products are held. A product is its own path's, and a lower one may lie at another site. A saddle has a negative curvature in DFT, and was followed down on both sides. No barrier was searched for between the gas, the bound state and a path's own start. A lower path, or another reaction altogether, may exist.", "warnings": "The optimiser's points go through the program's interface for dynamics, which can warn of a trajectory's energy whenever the search jumps to an unrelated structure. A real change of electronic state at a given structure shows against its single point, and is then listed as a doubt.", "states": "All of these are r²SCAN+rVV10's, unless a key names another method. An atom's number is its place in the cell, and a bonded neighbour is any atom within about 1.3 times the sum of the covalent radii, which at a saddle can be a mere contact. Energies count from the surface before the step, with any arriving gas far away. An imaginary wavenumber is from DFT's curvature along a direction that the optimiser's model gave, so its size is a lower limit. Where a molecule has no bound empty level, its LUMO is a state of its box. A d band's centre is taken from 10 eV below the Fermi level to 5 eV above. The dipole is the whole cell's, and is positive where its positive end is on top. Lists of vibrations hold the other atoms still, and so can give a smaller imaginary one. Positions are those of the molecule and the atoms that hold it, with the vacuum along +z."}, "known_errors": ["This method's transition states missed our check against measurements: r²SCAN+rVV10 put 18 of 19, mostly of small molecules on silicon and metals, lower against the gas than experiments do, and was off by 0.38 eV on average (76% of their mean size, or 3.7 decades in a rate at 250 °C), and rev-vdW-DF2 by 0.30 eV (59%). A second check judged r²SCAN+rVV10's mean errors by pass marks that we fixed beforehand. Its measurements are mostly of small molecules, and its desorptions mostly of weakly bound ones, near 200 K. The 55 free-energy barriers to desorption from metals were 22% off, mostly too high, which passes, but is no better than guessing one value for all (rev-vdW-DF2 was 30% off, mostly too low, and misses). Without Au and Ag r²SCAN+rVV10's error is 32%, which would miss. The 31 on bare oxides and graphite were 18% off, which passes (rev-vdW-DF2 was 29% off, and misses). The 20 prefactors of desorption were 1.5 decades off, mostly too high, which only just passes, but is no better than guessing one value for all. The 16 free-energy barriers to a first reaction on metals were 26% off, mostly too low, which misses (rev-vdW-DF2 was 26% off, mostly too low, and misses). The 14 free-energy barriers to a layer's decomposition on metals were 51% off, mostly too high, which misses, and is no better than guessing one value for all (rev-vdW-DF2 was 50% off, and misses). The worst was four times too high, in a perfect layer that left its fragments no free site, and 3 more layers gave no value. The 10 chances that a precursor reacts at a collision were 4.2 decades off, too high in 8, which misses, and is no better than guessing one value for all (rev-vdW-DF2 was 4.0 decades off, too high in 8, and misses). About half of those references are our estimates from the dose that saturates a face, whereas the calculation is for its best site. The 12 chances that H₂ or CH₄ reacts at a collision with a metal were 1.6 decades off, too high in 12, which passes (rev-vdW-DF2 was 1.0 decades off, too high in 10, and passes). The 43 full layers' densities were 27% off, which misses. On metals the outcome was right for 42 of 43 molecules that react on heating, and 18 of 27 that leave whole, which misses. Another 5 of its slowest cases hadn't ended. No rate was checked for a precursor of Mo, Ru or Hf, on a native oxide, or for any precursor on a layer.", "In r²SCAN+rVV10, 39 bound states moved by 0.02 eV on average (1% of the binding), and by 0.2 eV at most. The tops of 34 fastest reactions moved by 0.11 eV (11% of the barrier): four were lower by 0.1 to 0.5 eV, and three were higher, the worst by 0.8 and 1.2 eV. Once a slower reaction's top fell by 0.5 eV, which made it the fastest. Both searches share their potentials and their rules for sites, so they can miss the same path.", "Outside the rates, energies are electronic ones, extrapolated to no smearing, with no zero-point, thermal or entropy terms and no spin–orbit coupling. They hold for this slab and coverage, and the slab's size wasn't varied for this case.", "The face is one ideal slab, without steps, defects or impurities other than any that its description names, and it carries one such molecule in each cell.", "These are calculated steps on ideal slabs, and no forecast of whether or where a film grows, even where the methods agree. A rule that we built on such steps called 22 of 50 published cases of selective deposition rightly (44%), where always saying “no selectivity” gets 25."], "doubts": ["Some of these results are doubtful; see the notes after them."], "binding": {"value": {"quantity": "adsorption energy, which is negative where it binds. With its sign turned it's the barrier to desorption, if none lies in the way of adsorption", "eV": {"r²SCAN+rVV10": -1.71, "optB88-vdW": -1.2, "rev-vdW-DF2": -1.19, "RPBE": 0.47}, "agreement": "The slab's 3 methods with dispersion agree on the sign, and span 0.52 eV, or 30% of r²SCAN+rVV10's value. RPBE, without dispersion, has the opposite sign to r²SCAN+rVV10."}, "relaxed_poses_above_the_lowest_in_r²SCAN+rVV10_eV": "0.00, 0.01, 0.03 (it reacted), 0.03 (it reacted), 0.12, 0.18. These are the relaxations' own energies, before any search for a lower magnetic state.", "held_by": "3 bonds between its Mo and the face's Pt, 2 bonds between its Cl and the face's Pt and 1 bond between its O and the face's Pt", "shortest_distances_Å": {"its Mo to the face's Pt": 2.48, "its Cl to the face's Pt": 2.33, "its O to the face's Pt": 2.1}, "its_most_stretched_bond": "Mo–Cl, by 22%", "states": {"the surface alone": {"bonded_neighbours_Å": {"Pt60": "9 Pt at 2.77 to 2.79", "Pt61": "9 Pt at 2.78 to 2.79"}, "bader_charges_e": {"Pt60": -0.05, "Pt61": -0.05}, "work_function_eV": 5.82, "d_band_centres_from_the_fermi_level_eV": {"Pt60": -2.43, "Pt61": -2.42}, "dipole_e_Å": 0.0}, "the free molecule": {"bonded_neighbours_Å": {"Mo65": "O67 1.68, O66 1.68, Cl69 2.25, Cl68 2.25", "Cl69": "Mo65 2.25"}, "bader_charges_e": {"Mo65": 2.46, "Cl69": -0.48}, "homo_lumo_gap_eV": {"r²SCAN+rVV10": 4.18}}, "the bound molecule": {"bonded_neighbours_Å": {"Pt60": "Cl69 2.33, 9 Pt at 2.76 to 2.85", "Pt61": "Mo65 2.48, 9 Pt at 2.72 to 2.93", "Mo65": "O67 1.68, O66 1.77, Cl68 2.37, Cl69 2.74, Pt61 2.48, Pt64 3.00, Pt49 3.07", "Cl69": "Pt60 2.33, Mo65 2.74"}, "bader_charges_e": {"Pt60": 0.12, "Pt61": -0.27, "Mo65": 2.24, "Cl69": -0.43, "sum over the atoms from the gas": -0.21}, "work_function_eV": 6.0, "dipole_e_Å": -0.1}}, "vibrations": {"method": "r²SCAN+rVV10, harmonic, with imaginary wavenumbers written as negative", "moving_atoms": "Cl2MoO2", "zero_point_energy_less_the_reactants_eV": 0.01, "wavenumbers_per_cm": [999, 768, 383, 335, 279, 251, 209, 199, 157, 143, 115, 111, 78, 66, 59]}, "positions_Å": "Pt49 0.11 6.46 12.85; Pt60 -4.18 3.98 12.86; Pt61 -2.80 6.46 12.88; Pt64 -1.33 3.92 12.87; Mo65 -1.89 5.84 15.10; O66 -0.30 6.58 14.90; O67 -2.61 6.63 16.39; Cl68 -1.00 3.66 15.37; Cl69 -4.16 4.32 15.17"}, "reactions": [{"sort": "scission of its Mo–Cl bond", "equation": "MoO₂Cl₂ → MoO₂Cl* + Cl*", "reacting_bonds": {"where_the_path's_search_began": "with the molecule's Mo brought to a Pt atom bonded to nine Pt, and its Cl to a Pt atom bonded to nine Pt", "bonds_to_break": ["Mo65–Cl69"], "pairs_that_the_search_drew_together": ["Mo65–Pt64", "Cl69–Pt60"]}, "outcome": "One saddle was found on the path.", "doubts": ["Some of these results are doubtful; see the notes after them."], "values": [{"quantity": "barrier, from the bound molecule to the highest saddle", "eV": {"r²SCAN+rVV10": 0.12, "optB88-vdW": 0.1, "rev-vdW-DF2": 0.1, "RPBE": 0.01}, "agreement": "The slab's 3 methods with dispersion span 0.02 eV, or 17% of r²SCAN+rVV10's value."}, {"quantity": "energy of the highest saddle, from the reactants apart", "eV": {"r²SCAN+rVV10": -1.59, "optB88-vdW": -1.11, "rev-vdW-DF2": -1.09, "RPBE": 0.48}, "agreement": "The slab's 3 methods with dispersion agree on the sign, and span 0.50 eV, or 31% of r²SCAN+rVV10's value. RPBE, without dispersion, has the opposite sign to r²SCAN+rVV10."}, {"quantity": "reaction energy with all the products on the surface, from the reactants apart", "eV": {"r²SCAN+rVV10": -1.91, "optB88-vdW": -1.3, "rev-vdW-DF2": -1.33, "RPBE": 0.21}, "agreement": "The slab's 3 methods with dispersion agree on the sign, and span 0.61 eV, or 32% of r²SCAN+rVV10's value. RPBE, without dispersion, has the opposite sign to r²SCAN+rVV10."}], "notes": ["In the potential, 9 of the 23 paths that were found reached the product with no saddle."], "states": [{"state": "the path's start", "is": "a minimum", "energy_eV": -1.71, "lengths_Å": {"Mo65–Cl69": 2.74, "Mo65–Pt64": 3.0, "Cl69–Pt60": 2.33}, "bonded_neighbours_Å": {"Pt60": "Cl69 2.33, 9 Pt at 2.76 to 2.84", "Pt64": "Cl68 2.53, 9 Pt at 2.75 to 2.93, Mo65 3.00", "Mo65": "O67 1.68, O66 1.77, Cl68 2.37, Cl69 2.74, Pt61 2.48, Pt64 3.00, Pt49 3.07", "Cl69": "Pt60 2.33, Mo65 2.74"}, "bader_charges_e": {"Pt60": 0.12, "Pt64": -0.03, "Mo65": 2.23, "Cl69": -0.43, "sum over the atoms from the gas": -0.21}, "work_function_eV": 6.0, "dipole_e_Å": -0.1, "other_bonds_since_the_reactants": "Pt49–Mo65, Pt49–O66, Pt61–Mo65 and Pt64–Cl68 formed"}, {"state": "the saddle", "is": "a saddle", "energy_eV": -1.59, "lengths_Å": {"Mo65–Cl69": 3.73, "Mo65–Pt64": 2.91, "Cl69–Pt60": 2.31}, "imaginary_wavenumber_per_cm": 55, "bonded_neighbours_Å": {"Pt60": "Cl69 2.31, 9 Pt at 2.75 to 2.84", "Pt64": "Cl68 2.60, 9 Pt at 2.75 to 2.93, Mo65 2.91", "Mo65": "O67 1.68, O66 1.75, Cl68 2.31, Pt61 2.47, Pt64 2.91, Pt49 2.93", "Cl69": "Pt60 2.31"}, "bader_charges_e": {"Pt60": 0.12, "Pt64": -0.06, "Mo65": 2.21, "Cl69": -0.38, "sum over the atoms from the gas": -0.18}, "work_function_eV": 6.04, "dipole_e_Å": -0.13, "other_bonds_since_the_reactants": "Pt49–Mo65, Pt49–O66, Pt61–Mo65 and Pt64–Cl68 formed"}, {"state": "the path's end", "is": "a minimum", "energy_eV": -1.91, "lengths_Å": {"Mo65–Cl69": 5.16, "Mo65–Pt64": 3.47, "Cl69–Pt60": 2.47}, "bonded_neighbours_Å": {"Pt60": "Cl69 2.47, 9 Pt at 2.67 to 2.96", "Pt64": "9 Pt at 2.71 to 2.87", "Mo65": "O67 1.68, O66 1.77, Cl68 2.26, Pt61 2.47, Pt49 2.83, Pt50 3.19", "Cl69": "Pt56 2.46, Pt55 2.46, Pt60 2.47"}, "bader_charges_e": {"Pt60": 0.06, "Pt64": -0.06, "Mo65": 2.22, "Cl69": -0.31, "sum over the atoms from the gas": -0.18}, "work_function_eV": 5.87, "dipole_e_Å": -0.03, "other_bonds_since_the_reactants": "Pt49–Mo65, Pt49–O66, Pt50–Mo65, Pt55–Cl69, Pt56–Cl69 and Pt61–Mo65 formed"}], "vibrations_at_its_top": {"method": "r²SCAN+rVV10, harmonic, with imaginary wavenumbers written as negative", "moving_atoms": "Cl2MoO2", "zero_point_energy_less_the_reactants_eV": -0.01, "wavenumbers_per_cm": [999, 830, 374, 332, 286, 239, 195, 170, 146, 94, 87, 67, 55, 41, -46]}, "positions_Å": {"the saddle": "Pt49 11.24 6.51 12.86; Pt60 6.95 4.03 12.85; Pt61 8.32 6.48 12.88; Pt64 9.77 3.97 12.89; Mo65 9.38 5.89 15.04; O66 10.94 6.67 15.02; O67 8.41 6.55 16.24; Cl68 9.82 3.66 15.47; Cl69 6.23 3.88 15.05", "the path's end": "Pt49 11.22 6.41 12.90; Pt50 9.72 8.78 12.81; Pt55 5.58 1.48 12.79; Pt56 4.09 4.06 12.79; Pt60 7.05 4.04 12.78; Pt61 8.30 6.43 12.89; Pt64 9.78 3.98 12.80; Mo65 9.43 6.57 15.09; O66 11.19 6.44 15.01; O67 9.02 8.01 15.84; Cl68 8.63 4.83 16.28; Cl69 5.56 3.19 14.57"}, "notes_on_the_results": {"doubts": ["At the path's start Mo65–Cl69 parted already. No saddle was located for that, and one may lie higher.", "Another proposed path, which might be lower, came to nothing in DFT. The path has a hump, at which no saddle was found.", "The program warned of the electronic state or energy of the surface before the step (unconfirmed nonmagnetic state).", "The program warned of the electronic state or energy of the path's start (unconfirmed nonmagnetic state).", "The program warned of the electronic state or energy of the saddle (unconfirmed nonmagnetic state).", "The program warned of the electronic state or energy of the path's end (unconfirmed nonmagnetic state)."]}}], "other_sorts_that_were_searched": [{"sort": "scission of its Mo–O bond", "equation": "MoO₂Cl₂ → MoOCl₂* + O*", "outcome": "The potential ranked it behind those above, so DFT didn't follow it."}], "rates": {"about": "Rates are by transition-state theory, from each named method's energies on r²SCAN+rVV10's structures, with a value for each temperature. The spread is the range of the methods' logarithms. rev-vdW-DF2 and optB88-vdW are close kin, so their agreement shows little. Gases are ideal, with their translation, rigid rotation, symmetry number and spin. Calculated vibrations are r²SCAN+rVV10's harmonic ones, of the whole molecule and of the surface's light atoms that it engages. A small imaginary one counts as real, and any under 50 cm⁻¹ is raised to that. Every site is taken to cover 0.2 nm², to match the calculated one, to ignore its neighbours and to trap each molecule that strikes it while it's empty. Desorption follows from that by detailed balance. “At once” marks a constant over kT/h, about 10¹³ s⁻¹, where this theory fails and no spread is given. A reaction's rate is how fast an unreacted site is converted for good, if that were its only reaction. A product can fall back until its by-product leaves, or until a further step uses it up, which is assumed to take a second. Only the time that a site spends unreacted is counted, so a rate can exceed that step's. The rate includes the wait for a molecule, so it can't exceed the collisions, and methods that all reach that limit may still differ on the barrier. Tunnelling, other conformers and a weakly bound molecule's free gliding are left out, so the spread isn't the whole error. These are single steps on an ideal face, and not rates of growth.", "celsius": [150, 250, 350, 450], "gas_pressure_Pa": 10, "log10_collisions_with_a_site_per_second": [4.3, 4.2, 4.2, 4.1], "the_whole_molecule": {"vibrations": "calculated", "entropy_of_adsorption_J_per_mol_K_at_250_C_and_1_bar": -184, "desorption": {"log10_prefactor_per_second_at_250_C": 17.6, "arrhenius_activation_energy_eV_at_250_C": {"r²SCAN+rVV10": 1.61, "rev-vdW-DF2": 1.09, "optB88-vdW": 1.1}, "log10_rate_constant_per_second": {"r²SCAN+rVV10": [-1.6, 2.1, 4.6, 6.3], "rev-vdW-DF2": [4.6, 7.1, 8.8, 9.9], "optB88-vdW": [4.5, 7.0, 8.7, 9.9], "spread": [6.2, 5.0, 4.2, 3.6]}}, "log10_share_of_sites_taken_if_it_did_not_react": {"r²SCAN+rVV10": [0.0, 0.0, -0.5, -2.2], "rev-vdW-DF2": [-0.5, -2.9, -4.6, -5.8], "optB88-vdW": [-0.4, -2.8, -4.5, -5.7], "spread": [0.5, 2.9, 4.1, 3.6]}}, "reactions": [{"equation": "MoO₂Cl₂ → MoO₂Cl* + Cl*", "note": "By r²SCAN+rVV10 at 150 °C its product mostly falls back, so its rate rests on the assumed further step, and would be higher if that is quicker, as when its parts move apart on the metal or one of them desorbs.", "vibrations": "calculated", "over_its_transition_state_from_the_bound_molecule": {"log10_prefactor_per_second_at_250_C": 13.2, "arrhenius_activation_energy_eV_at_250_C": {"r²SCAN+rVV10": 0.12, "rev-vdW-DF2": 0.1, "optB88-vdW": 0.1}, "log10_rate_constant_per_second": {"r²SCAN+rVV10": [11.8, 12.0, 12.2, 12.4], "rev-vdW-DF2": [11.9, 12.2, 12.3, 12.4], "optB88-vdW": [12.0, 12.2, 12.4, 12.5], "spread": [0.2, 0.2, 0.2, 0.1]}}, "log10_reverse_rate_constant_per_second": {"r²SCAN+rVV10": [9.0, 9.7, 10.2, 10.5], "rev-vdW-DF2": [9.9, 10.4, 10.8, 11.1], "optB88-vdW": [10.4, 10.8, 11.1, 11.4], "spread": [1.4, 1.1, 0.9, 0.9]}, "log10_rate_of_first_reaching_its_product_per_site_per_second": {"r²SCAN+rVV10": [4.3, 4.2, 4.2, 4.1], "rev-vdW-DF2": [4.3, 4.2, 4.2, 4.1], "optB88-vdW": [4.3, 4.2, 4.2, 4.1], "spread": [0.0, 0.0, 0.0, 0.0]}, "log10_rate_per_site_per_second": {"r²SCAN+rVV10": [2.8, 2.3, 1.5, -0.4], "rev-vdW-DF2": [1.6, -1.1, -3.0, -4.4], "optB88-vdW": [1.2, -1.4, -3.3, -4.6], "spread": [1.6, 3.7, 4.8, 4.2]}}]}, "notes_on_the_results": {"doubts": ["The bound molecule has a bond far longer than in the gas (Mo–Cl, by 22%), so it's only loosely called whole.", "The program warned of the electronic state or energy of the surface alone (unconfirmed nonmagnetic state).", "The program warned of the electronic state or energy of the bound molecule (unconfirmed nonmagnetic state)."]}, "run_times": ["placing of the adsorbate's starts, by geometry alone: 2 s on 4 vCPUs (AMD EPYC).", "relaxations with a learned potential, and not DFT, 2 runs (69 atoms): 3 to 22 s each on one shared H100.", "anneals by molecular dynamics, and relaxations with a learned potential, and not DFT, 2 runs (69 atoms): 46 to 48 s each on one shared H100.", "search for poses with the learned potential PET-MAD-S 1.6.0 and D3 (69 atoms): 809 s on 16 vCPUs (AMD EPYC).", "r²SCAN+rVV10 relaxation, with the learned potential PET-MAD choosing the steps, 8 runs (64 to 69 atoms): 113 to 566 s each on 16 vCPUs (AMD EPYC).", "r²SCAN+rVV10 single point, with a search for lower electronic states, 6 runs (64 to 69 atoms): 1,273 to 2,701 s each on 16 vCPUs (AMD EPYC).", "r²SCAN+rVV10 relaxation of a molecule in the DFT code, with the learned potential PET-MAD choosing the steps (5 atoms): 22 s on 8 vCPUs (AMD EPYC).", "r²SCAN+rVV10 single point of a molecule in the DFT code, with a search for lower electronic states (5 atoms): 30 s on 8 vCPUs (AMD EPYC).", "search for the step's paths with the learned potential PET-MAD and D3(BJ), 2 runs (69 atoms): 1,446 to 2,173 s each on 16 vCPUs (AMD EPYC).", "r²SCAN+rVV10 search for saddles and their ends in the DFT code, with the learned potential PET-MAD choosing the steps (69 atoms): 23,475 s on 16 vCPUs (AMD EPYC).", "rev-vdW-DF2 single point of a molecule in the DFT code, with a search for lower electronic states (5 atoms): 27 s on 8 vCPUs (AMD EPYC).", "optB88-vdW single point of a molecule in the DFT code, with a search for lower electronic states (5 atoms): 28 s on 8 vCPUs (AMD EPYC).", "RPBE single point of a molecule in the DFT code, with a search for lower electronic states (5 atoms): 17 s on 8 vCPUs (AMD EPYC).", "rev-vdW-DF2 single point, with a search for lower electronic states, 2 runs (64 to 69 atoms): 296 to 563 s each on 16 vCPUs (AMD EPYC).", "optB88-vdW single point, with a search for lower electronic states, 2 runs (64 to 69 atoms): 306 to 669 s each on 16 vCPUs (AMD EPYC).", "RPBE single point, with a search for lower electronic states, 2 runs (64 to 69 atoms): 272 to 633 s each on 16 vCPUs (AMD EPYC).", "rev-vdW-DF2 single points on 3 structures in the DFT code, with a search for lower electronic states (69 atoms): 1,772 s on 16 vCPUs (AMD EPYC).", "optB88-vdW single points on 3 structures in the DFT code, with a search for lower electronic states (69 atoms): 1,369 s on 16 vCPUs (AMD EPYC).", "RPBE single points on 3 structures in the DFT code, with a search for lower electronic states (69 atoms): 1,935 s on 16 vCPUs (AMD EPYC).", "r²SCAN+rVV10 force constants by finite differences in the DFT code, 3 runs (69 atoms): 2,392 to 2,566 s each on 16 vCPUs (AMD EPYC).", "r²SCAN+rVV10 force constants by finite differences in the DFT code (5 atoms): 425 s on 8 vCPUs (Intel Xeon)."]}